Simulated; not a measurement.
{"formula": "Bi5S8", "space_group": "F-43m", "property": "electric field gradients and quadrupole couplings", "method": {"name": "r²SCAN+rVV10", "program": "dft", "known_error": "In our tests on 74 crystals, none a known magnet or with a U, 83 quadrupole couplings lay typically 10% from the measured ones, but small ones can be far off, and in four salts with nearly degenerate d orbitals Fe's Mössbauer splittings were mostly 1.6 to 3 times too large."}, "notes": ["The gradients are for atoms at rest. Vzz is the tensor's principal value of largest size. A coupling is the size of eQVzz/h, for the isotope's tabulated quadrupole moment Q (Stone, IAEA, INDC(NDS)-0833, 2021, and for Bi arXiv:2503.19488). A site's number counts its element's sites in the structure's order. The gradients are calculated with harder PAW data than usual, which can change the gradients at elements other than Bi by about a tenth.", "Spin–orbit coupling is left out, which can move the gradients at and beside Bi. In our tests it moved some heavy elements' by next to nothing, and Bi's in Bi₂Se₃ by over half.", "The gradients are those of the magnetic state, whose order, uneven filling of the orbitals or slight distortion can give a site a gradient or an asymmetry that the structure's symmetry forbids. Where it makes a site's atoms differ, the largest is given. An NQR line leaves out the hyperfine field of that order, which would split it."], "caution": "Some of these results are doubtful; see the notes after them.", "structure": {"cell": {"a": 11.56}, "sites": [["Bi", "4a", 0, 0, 0], ["Bi", "16e", 0.3828, 0.3828, 0.3828], ["S", "16e", 0.1293, 0.1293, 0.1293], ["S", "16e", 0.6178, 0.6178, 0.6178]], "relaxed_in": "r²SCAN+rVV10", "starting_structure": "a calculated one from the Alexandria database"}, "values": {"sites": {"Bi1": {"Vzz_1e21_V_per_m2": 0.0}, "Bi2": {"Vzz_1e21_V_per_m2": -11.6, "asymmetry": 0.0, "Vzz_axis": "along ⟨111⟩", "isotope": "209Bi", "quadrupole_coupling_size_MHz": 118, "highest_NQR_line_MHz": 19.7}, "S1": {"Vzz_1e21_V_per_m2": 11.7, "asymmetry": 0.0, "isotope": "33S", "quadrupole_coupling_size_MHz": 19.6, "highest_NQR_line_MHz": 9.81}, "S2": {"Vzz_1e21_V_per_m2": -1.36, "asymmetry": 0.0, "isotope": "33S", "quadrupole_coupling_size_MHz": 2.28, "highest_NQR_line_MHz": 1.14}}}, "ground_state": {"method": "r²SCAN+rVV10", "program": "dft", "energy_above_hull_meV_per_atom": 138, "magnetic_order": "ferromagnetic", "kind_of_order_is_decided_in_this_method": false}, "notes_on_the_results": {"notes": ["By Löwdin's projections, Bi2's p orbital along the axis of Vzz holds 0.76 electrons, and the two across it 0.70 each on average. These counts move charge from anions to cations, so they compare only between sites with like neighbours, and to about 0.03 electron. In our tests an imbalance of under 0.2 electron followed the gradient poorly.", "At S1 and S2, a coarser mesh of k-points may change the gradient by up to a quarter, or by 0.04 × 10²¹ V/m² where it is small.", "The remaining notes are on the crystal's structure and ground state.", "The magnetic order is undecided, since no order with opposed spins was tried. DFT often gives a metal weak moments that the real one lacks, so this one's may not be real."]}, "run_times": {"this_property": ["r²SCAN+rVV10 single point with electric field gradients, 2 runs (13 atoms, spin-polarised, 800 eV cutoff): 51 s (6×6×6 k-mesh) and 1.7 min (8×8×8 k-mesh) on 16 vCPUs (AMD EPYC).", "r²SCAN+rVV10 single point (13 atoms, 6×6×6 k-mesh, spin-polarised): 28 s on 16 vCPUs (AMD EPYC).", "Together these used 49 vCPU-minutes."]}}